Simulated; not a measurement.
{"formula": "ZnGa4Sn", "space_group": "P6/mmm", "property": "optical response and colour of a metal", "method": {"name": "r²SCAN", "program": "dft", "known_error": "In our tests on 21 metals, its reflectance near 633 nm missed the measured one by 4 percentage points in the median, but by 19 to 28 in copper, TiN and AuAl₂, and in an earlier test by 38 in VN."}, "notes": ["The spectrum is that of independent particles, without local fields or spin–orbit coupling. The free electrons' damping isn't calculated, but taken as 0.1 eV. The transitions between bands are smeared by 0.1 eV, and their lifetimes, which would smooth peaks and dips, are left out.", "A reflectance is a flat surface's at normal incidence, and the colour is that of its mirror reflection in daylight. They and ε are means over polarisations. The film is free-standing and has that mean ε, and the sunlight is AM1.5G. The sphere is far smaller than the wavelength, and a value for a range is a mean over photon energy.", "The lowest plasmon is taken as the first energy at which ε₁ rises through zero with an ε₂ under 2, or under 5 if that zero is sharp. The strongest peak of energy loss can lie far higher. Over 8 eV ε₁ often grazes zero, so the plasmon can be many eV wide, and another zero could have counted. Its energy hasn't been tested against measurement.", "The remaining notes are on the crystal's structure and ground state.", "r²SCAN puts grey tin, the reference for Sn, about 0.1 eV per atom too far below white tin, the metal (against the real difference in Mehl et al., arXiv:2010.07168). So a metal's formation energy can be about 0.1 eV too high for each Sn atom, as our fit to measured intermetallics also finds, with a wide scatter. That changes its energy above the hull only where elemental Sn is a competing phase."], "caution": "The crystal's structure or ground state is in some doubt; see the notes after the results.", "values": {"unscreened_plasma_energy_of_free_electrons_eV": 8.96, "least_unscreened_plasma_energy_over_polarisations_eV": 6.7, "polarisation_of_plasmon_and_onset": "across c", "lowest_plasmon_eV": 13.4, "interband_onset_eV": null, "reflectance_percent": {"450 nm": 89, "550 nm": 89, "633 nm": 91, "650 nm": 91}, "permittivity_at_633_nm": {"ε1": -50, "ε2": 19}, "interband_ε2": {"0.5 eV": 242, "0.75 eV": 182, "1 eV": 103, "1.25 eV": 60, "1.5 eV": 42, "2 eV": 17, "3 eV": 6.5, "5 eV": 1.5}, "plasmonic_quality_−ε1/ε2_at_633_nm": 2.6, "colour_CIELAB": {"L*": 96, "a*": 1, "b*": 0, "C*": 1}, "sunlight_absorbed_by_an_opaque_piece_percent": 10, "daylight_through_a_10_nm_film_percent": 11, "width_of_hyperbolic_range_eV": 0.0, "absorption_of_a_small_sphere_in_water_um2_per_um3": {"400 to 700 nm": 3.2, "700 to 1350 nm": 0.77}, "mean_interband_ε2_from_800_to_2500_nm": 118}, "structure": {"cell": {"a": 4.483, "c": 6.786}, "sites": [["Zn", "1a", 0, 0, 0], ["Ga", "4h", "1/3", "2/3", 0.2127], ["Sn", "1b", 0, 0, 0.5]], "relaxed_in": "r²SCAN", "starting_structure": "a calculated one from the Alexandria database"}, "ground_state": {"method": "r²SCAN", "program": "dft", "energy_above_hull_meV_per_atom": 206, "magnetic_order": "none"}, "notes_on_the_results": {"notes": ["The free electrons' plasma energy is 8.96 eV (9.9 across c and 6.7 along c). The plasmon is given for light polarised across c, where the crystal conducts best. With the transitions between bands, the lowest plasmon lies at 13.40 eV, where that polarisation's ε₁ rises through zero and ε₂, with the free electrons' part, is 0.13.", "Up to 8 eV, the mean ε₂ of the transitions between bands has a local peak of 241 at 0.5 eV. For light polarised across c, the ε₂ of the transitions between bands is already over 1 at 0.3 eV, the lowest energy that is looked at, so no onset is given. A clear window, in which it stays under 1 just above the plasmon, is looked for only where the plasmon lies under 5 eV.", "At 633 nm, depending on the polarisation, it reflects 93% across c and 86% along c, a contrast of 7 points.", "The absorption of a small sphere of it in water has no strong, clear peak between 0.5 and 5 eV, but rises to 41 μm² per μm³ by 5 eV. The sphere's plasmon needs ε₁ near −3.5 and a small ε₂.", "The remaining notes are on the crystal's structure and ground state.", "The crystal's relaxation moved far from the starting structure."]}, "run_times": {"this_property": ["r²SCAN single point with independent-particle optics (6 atoms, 700 k-points, 75 bands, k·p interpolation between the k-points): 49 s on 4 vCPUs (AMD EPYC)."]}}